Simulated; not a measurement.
{"formula": "Nb2P4O15", "space_group": "P2_1", "property": "spin–orbit splittings at the band edges", "method": {"name": "r²SCAN with spin–orbit coupling", "program": "dft", "known_error": "In our tests on 11 semiconductors with no atom heavier than tellurium, r²SCAN's split-off energies were typically 5% under the measured ones (in Carrier and Wei, arXiv:cond-mat/0403409), while its gaps are usually too narrow, and its spin splittings have had only one test against measurement (Sakano et al., arXiv:1205.3005)."}, "notes": ["The bands, and so the gap, were made self-consistent with spin–orbit coupling, with no atom moved.", "The remaining notes are on the crystal's structure and ground state.", "In a wide-gap oxide of Ti, V, Nb, Ta, Mo or W, the gap in r²SCAN is typically 0 to 15% below the measured edge of absorption, by our tests."], "structure": {"cell": {"a": 8.435, "b": 6.649, "c": 10.951, "beta": 105.79}, "sites": [["Nb", "2a", 0.1961, 0, 0.4017], ["Nb", "2a", 0.2158, 0.9766, 0.8975], ["P", "2a", 0.1732, 0.6731, 0.1432], ["P", "2a", 0.1901, 0.2971, 0.6577], ["P", "2a", 0.413, 0.6149, 0.6113], ["P", "2a", 0.4163, 0.3512, 0.1456], ["O", "2a", 0.0153, 0.5566, 0.094], ["O", "2a", 0.0355, 0.4152, 0.5983], ["O", "2a", 0.1606, 0.2149, 0.3159], ["O", "2a", 0.1707, 0.809, 0.7769], ["O", "2a", 0.1735, 0.809, 0.2534], ["O", "2a", 0.1993, 0.2271, 0.7909], ["O", "2a", 0.2193, 0.1273, 0.5739], ["O", "2a", 0.2218, 0.7826, 0.0376], ["O", "2a", 0.2815, 0.7108, 0.5113], ["O", "2a", 0.3089, 0.1986, 0.0661], ["O", "2a", 0.319, 0.5193, 0.1975], ["O", "2a", 0.3451, 0.4425, 0.6823], ["O", "2a", 0.4463, 0.0215, 0.4294], ["O", "2a", 0.464, 0.957, 0.9143], ["O", "2a", 0.4818, 0.7692, 0.7213]], "relaxed_in": "r²SCAN", "starting_structure": "a calculated one from the Materials Project"}, "values": {"r²SCAN_gap_without_the_coupling_eV": 4.12, "r²SCAN_gap_with_the_coupling_eV": 4.11, "valence_top_at": "Γ", "conduction_bottom_at": "Γ", "valence_spin_splitting_meV": 0, "valence_spin_splitting_coefficient_α_eV_Å": "under 0.05", "conduction_spin_splitting_meV": 0, "conduction_spin_splitting_coefficient_α_eV_Å": "under 0.05"}, "ground_state": {"method": "r²SCAN", "program": "dft", "energy_above_hull_meV_per_atom": 15, "magnetic_order": "none"}, "notes_on_the_results": {"notes": ["Without the coupling, neither edge is a threefold level that lies clear of the other bands, so no split-off energy is given.", "Spins at the valence edge: the band's two branches lie within 1 meV of each other. Near Γ they have no splitting that is linear in k, or one with a coefficient under 0.05 eV Å.", "Spins at the conduction edge: the band's two branches lie within 1 meV of each other. Near Γ they have no splitting that is linear in k, or one with a coefficient under 0.05 eV Å.", "The remaining notes are on the crystal's structure and ground state.", "The crystal's relaxation began in space group P1 with 42 atoms in the primitive cell, and ended within 0.03 Å of the higher symmetry of space group P2_1."]}, "run_times": {"this_property": ["r²SCAN+SOC single point with band energies (42 atoms, 18 k-points, with a search for the band edges over many further k-points): 2.5 min on 16 vCPUs (AMD EPYC)."]}}